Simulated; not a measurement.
{"material": "amorphous Al₇₄La₁₉Si₇ oxide", "family": "amorphous high-κ oxides", "design": {"base": "Al", "second": "La", "second_percent": 19, "third": "Si", "third_percent": 7, "fourth": null, "fourth_percent": 0, "nitrogen": 0}, "nominal_atomic_percent": {"Al": 29.19, "La": 7.5, "O": 60.55, "Si": 2.76}, "method": "One cell of this glass, which learned potentials quenched from the melt and DFT then relaxed. One cell's values scatter about the glass's. Springs kept the hot anions from pairing. So fast a quench leaves more disorder than a real glass has, and the composition may really crystallise or unmix. VASP then calculated the cells in r²SCAN+rVV10 at one k-point, without spin. A cell counts as relaxed if no force is over 0.15 eV/Å. A learned potential proposes how the ions follow a strain or a field, and directions in which it slides are pinned. That can leave one cell's modulus a fifth too high. The moduli are Voigt's averages, an upper bound. Neighbours are counted within 1.32 times the cation's usual distance to its three nearest anions, and their means are over the cations. The mean bond length averages each kind of bond's median. The formation energy is from the elements' crystals and molecules, whose runs had their own cutoff and k-meshes, with no correction. The electrons' responses are plain r²SCAN's. The spectrum is of independent electrons on a finer mesh, with the empty bands raised by HSE06's shift. Tauc's line is fitted where α is 30,000 to 200,000 per cm, and no gap is given where it ends well below the cells' lowest transitions. The index is at 633 nm, from ε∞ in a finite field, with that spectrum's dispersion.", "check_against_measurements": {"summary": "Against measurements on dense films and bulk glasses of oxides and oxynitrides, this method's mean error, and its root-mean-square error in a change, were: density 1% low and 5% (45 cases); Young's modulus 18% low and 21% (29 cases); index 1% high and 3% (34 cases); dielectric constant κ 3% low and 37% (76 cases); Tauc gap 13% low and 23% (31 cases, and 1 with no value). Over amorphous materials of all sorts, they were 1% high and 2% for 50 bond lengths, and 1% high and 13% for 53 coordination numbers. No formation energy or thermal conductivity was compared.", "properties": {"density": {"bar": "met", "least_change_taken_as_resolved": "12%"}, "Young's modulus": {"bar": "missed, with an error in a change of 21% (23% among films), against a bar of 11% and 64% for predicting no change", "least_change_taken_as_resolved": "26%"}, "refractive index": {"bar": "missed, with an error in a change of 4.1% among films, against a bar of 3.5% and 19% for predicting no change", "least_change_taken_as_resolved": "7%"}, "dielectric constant κ": {"bar": "missed, with an error in a change of 37% (45% among films), against a bar of 15% and 90% for predicting no change", "least_change_taken_as_resolved": "57%"}, "Tauc gap": {"bar": "missed, with an error in a change of 23%, against a bar of 9% and 39% for predicting no change", "least_change_taken_as_resolved": "26%"}, "mean bond length": {"bar": "missed, with an error in a change of 2.7% among films, against a bar of 2% and 22% for predicting no change", "least_change_taken_as_resolved": "4%"}, "mean coordination number": {"bar": "missed, with an error in a change of 13% (15% among films), against a bar of 10% and 69% for predicting no change", "least_change_taken_as_resolved": "17%"}}}, "atoms_in_the_cell": {"Al": 30, "La": 8, "O": 61, "Si": 2}, "density_g_per_cm3": 4.032, "youngs_modulus_gpa": 131.92, "mean_coordination": 5.075, "mean_bond_length_angstrom": 2.023, "formation_energy_ev_per_atom": -3.35, "static_dielectric_constant": 13.64, "refractive_index": 1.77, "tauc_gap_ev": 6.337, "bulk_modulus_gpa": 107.345, "shear_modulus_gpa": 50.927, "electronic_dielectric_constant": 3.08, "hse06_gap_between_levels_at_gamma_ev": 5.48, "failures": [], "structure_from_the_learned_potential": {"cubic_cell_side_angstrom": 10.672, "positions_angstrom": {"Al": [[4.169, 8.033, 0.088], [4.89, 1.343, 2.007], [5.872, 3.877, 6.545], [10.149, 1.471, 9.988], [7.818, 2.334, 1.431], [0.847, 8.101, 5.988], [9.436, 5.955, 6.263], [5.724, 6.184, 4.223], [0.39, 2.377, 6.643], [4.09, 5.42, 8.617], [0.156, 0.079, 4.684], [6.075, 2.986, 9.434], [1.683, 10.581, 8.056], [1.518, 4.746, 1.531], [7.558, 0.66, 8.45], [7.556, 10.535, 2.649], [9.761, 9.434, 10.01], [3.034, 7.25, 3.273], [1.252, 3.756, 9.205], [6.465, 6.803, 7.058], [10.362, 0.491, 2.124], [6.687, 8.726, 9.475], [6.373, 3.335, 3.908], [8.79, 3.624, 8.1], [2.292, 1.848, 0.73], [8.625, 6.564, 10.003], [4.563, 0.29, 9.734], [6.589, 7.57, 1.697], [9.733, 4.534, 0.565], [1.636, 9.406, 0.918]], "La": [[3.054, 1.945, 5.002], [8.199, 8.695, 5.274], [2.518, 5.32, 5.9], [10.381, 7.287, 2.639], [9.729, 3.179, 4.041], [4.85, 4.802, 1.181], [4.104, 8.936, 6.694], [1.36, 7.095, 9.06]], "O": [[3.355, 6.834, 7.517], [5.538, 5.415, 7.501], [6.004, 8.215, 7.977], [4.172, 3.498, 6.214], [2.398, 4.741, 8.395], [1.234, 2.207, 10.045], [9.326, 6.686, 4.638], [6.051, 7.409, 5.44], [9.658, 7.767, 9.278], [0.759, 4.873, 10.524], [9.581, 0.207, 0.472], [4.009, 5.909, 3.95], [10.145, 9.769, 3.262], [6.659, 3.242, 0.385], [10.324, 9.335, 5.756], [7.684, 3.453, 2.826], [2.174, 6.268, 2.003], [0.147, 8.593, 0.63], [4.653, 3.968, 9.581], [1.993, 10.322, 4.739], [2.298, 8.865, 2.463], [3.826, 0.397, 3.03], [8.743, 1.184, 2.608], [0.228, 10.559, 9.08], [7.247, 0.133, 6.806], [4.966, 2.843, 2.965], [1.737, 8.929, 7.318], [2.64, 8.739, 10.372], [9.126, 6.151, 0.965], [1.404, 0.426, 1.263], [1.701, 1.29, 6.985], [3.941, 8.626, 4.234], [3.962, 1.254, 0.458], [0.541, 1.459, 3.423], [10.657, 3.308, 8.096], [10.638, 4.553, 2.277], [6.579, 2.323, 5.363], [3.391, 10.614, 8.537], [5.979, 1.194, 9.161], [8.178, 6.854, 7.084], [4.793, 0.431, 5.808], [5.252, 9.396, 10.249], [1.166, 3.471, 5.455], [8.807, 1.835, 8.799], [1.652, 7.306, 4.583], [6.514, 0.863, 1.626], [8.014, 9.845, 9.312], [0.368, 6.568, 6.828], [4.794, 7.69, 1.664], [6.92, 10.58, 4.3], [6.314, 4.716, 4.994], [9.983, 1.376, 5.683], [7.607, 8.801, 2.402], [7.073, 7.372, 10.555], [9.069, 4.248, 6.398], [6.948, 3.323, 7.91], [8.852, 4.884, 9.441], [2.636, 3.417, 1.462], [9.405, 2.785, 0.553], [6.506, 6.11, 2.652], [4.066, 6.424, 10.088]], "Si": [[6.353, 0.726, 5.588], [3.029, 9.794, 3.611]]}}, "structure_relaxed_by_dft": {"cubic_cell_side_angstrom": 10.674, "positions_angstrom": {"Al": [[4.177, 8.042, 0.087], [4.913, 1.343, 1.989], [5.862, 3.874, 6.538], [10.149, 1.481, 9.985], [7.824, 2.326, 1.433], [0.848, 8.081, 5.997], [9.426, 5.95, 6.29], [5.733, 6.196, 4.217], [0.393, 2.372, 6.647], [4.078, 5.421, 8.628], [0.188, 0.078, 4.678], [6.07, 2.992, 9.439], [1.672, 10.583, 8.053], [1.495, 4.756, 1.537], [7.551, 0.673, 8.461], [7.6, 10.513, 2.651], [9.76, 9.446, 10.012], [3.017, 7.236, 3.282], [1.24, 3.754, 9.214], [6.444, 6.79, 7.07], [10.381, 0.507, 2.119], [6.685, 8.735, 9.466], [6.373, 3.351, 3.895], [8.783, 3.616, 8.1], [2.292, 1.847, 0.733], [8.619, 6.564, 9.969], [4.556, 0.299, 9.726], [6.625, 7.55, 1.679], [9.705, 4.543, 0.576], [1.634, 9.399, 0.93]], "La": [[3.045, 1.945, 4.967], [8.197, 8.746, 5.441], [2.527, 5.318, 5.914], [10.304, 7.331, 2.652], [9.723, 3.167, 4.048], [4.822, 4.824, 1.178], [4.085, 8.951, 6.687], [1.364, 7.099, 9.084]], "O": [[3.353, 6.832, 7.519], [5.513, 5.407, 7.5], [6.013, 8.238, 7.954], [4.166, 3.488, 6.194], [2.388, 4.744, 8.412], [1.232, 2.203, 10.052], [9.315, 6.745, 4.699], [6.073, 7.408, 5.446], [9.657, 7.783, 9.271], [0.738, 4.868, 10.534], [9.586, 0.216, 0.474], [4.018, 5.905, 3.945], [10.18, 9.779, 3.247], [6.653, 3.223, 0.391], [10.352, 9.338, 5.75], [7.697, 3.453, 2.823], [2.187, 6.266, 1.994], [0.143, 8.597, 0.623], [4.651, 3.979, 9.591], [2.025, 10.32, 4.733], [2.315, 8.855, 2.463], [3.851, 0.388, 3.007], [8.765, 1.19, 2.616], [0.216, 10.57, 9.07], [7.235, 0.151, 6.817], [4.973, 2.842, 2.949], [1.73, 8.926, 7.324], [2.643, 8.743, 10.382], [9.105, 6.171, 0.945], [1.411, 0.42, 1.263], [1.699, 1.272, 6.958], [3.963, 8.61, 4.226], [3.967, 1.26, 0.452], [0.572, 1.47, 3.426], [10.654, 3.289, 8.106], [10.613, 4.579, 2.292], [6.581, 2.323, 5.34], [3.378, 10.628, 8.533], [5.971, 1.203, 9.156], [8.16, 6.806, 7.152], [4.795, 0.423, 5.774], [5.248, 9.407, 10.234], [1.167, 3.482, 5.466], [8.795, 1.844, 8.809], [1.665, 7.299, 4.606], [6.539, 0.845, 1.639], [8.012, 9.857, 9.316], [0.359, 6.56, 6.848], [4.834, 7.69, 1.646], [6.966, 10.557, 4.309], [6.313, 4.723, 4.995], [9.996, 1.366, 5.679], [7.659, 8.78, 2.364], [7.061, 7.363, 10.525], [9.074, 4.235, 6.394], [6.938, 3.325, 7.904], [8.847, 4.872, 9.442], [2.615, 3.419, 1.473], [9.409, 2.786, 0.554], [6.515, 6.092, 2.644], [4.049, 6.434, 10.09]], "Si": [[6.359, 0.727, 5.569], [3.061, 9.787, 3.599]]}}, "run_times": ["melt and quench on the learned potential PET-MAD-S 1.6 (with VASP's single points, to correct its pressure), 6 runs (99 to 104 atoms): 3,023 to 7,752 s each on 4 vCPUs (AMD EPYC).", "r²SCAN+rVV10 relaxation in VASP, 6 runs (99 to 104 atoms): 223 to 892 s each on 16 vCPUs (AMD EPYC).", "r²SCAN response to a field in VASP, 4 runs (99 to 104 atoms): 893 to 1,192 s each on 16 vCPUs (AMD EPYC, Intel Xeon).", "r²SCAN+rVV10 force constants in VASP, 4 runs (99 to 104 atoms): 502 to 995 s each on 16 vCPUs (AMD EPYC).", "r²SCAN+rVV10 elastic constants in VASP, 6 runs (99 to 104 atoms): 426 to 1,686 s each on 16 vCPUs (AMD EPYC, Intel Xeon).", "HSE06 levels in VASP, 4 runs (99 to 104 atoms): 95 to 282 s each on 16 vCPUs (AMD EPYC, Intel Xeon).", "r²SCAN optical spectrum in VASP, 4 runs (99 to 104 atoms): 353 to 1,542 s each on 16 vCPUs (AMD EPYC, Intel Xeon)."]}